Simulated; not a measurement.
{"formula": "Ga7AlSb8", "space_group": "F-43m", "property": "barrier to an ion's migration", "of": {"ion": "Al", "charge": 3, "mechanism": "vacancy", "path": "the easiest"}, "method": {"name": "r²SCAN+rVV10 in a supercell, on paths from nudged elastic bands in the learned potential PET-MAD", "program": "The DFT code, with UPET 0.3.1 and ASE 3.30 for the paths", "known_error": "Ions with a charge of over 2, whose supercells err more, weren't tested against measurements, but plain r²SCAN missed 15 measured barriers of other vacancies by 0.12 eV on average."}, "notes": ["The values leave out spin–orbit coupling.", "The remaining notes are on the crystal's structure and ground state.", "Without spin–orbit coupling, a narrow gap in r²SCAN+rVV10 of a compound of Sb, Te, Hg or Tl can be too wide as well as too narrow.", "With spin–orbit coupling a gap in r²SCAN+rVV10 is usually too narrow, so it needn't be nearer the real one than the gap without."], "caution": "Some of these results are doubtful; see the notes after them.", "structure": {"cell": {"a": 12.222}, "sites": [["Ga", "4a", 0, 0, 0], ["Ga", "24g", 0.0002, 0.25, 0.25], ["Al", "4b", 0.5, 0.5, 0.5], ["Sb", "16e", 0.3746, 0.3746, 0.3746], ["Sb", "16e", 0.875, 0.875, 0.875]], "relaxed_in": "r²SCAN+rVV10", "starting_structure": "an ordered model of a disordered alloy, made by putting other elements into a structure from the Materials Project or the Crystallography Open Database and relaxing it with the learned potential PET-OMat"}, "values": {"barrier_eV": null}, "ground_state": {"method": "r²SCAN+rVV10", "program": "dft", "energy_above_hull_meV_per_atom": 1, "magnetic_order": "none"}, "notes_on_the_results": {"notes": ["No barrier is given, since with the charge of Al as a simple ion, the saddle's supercell has no gap left, so either that isn't its charge or the supercell is too small.", "The search ran in the learned potential PET-MAD, in a supercell of 64 atoms that repeats every 12.2 Å, with the crystal's lattice held. The vacancy is made by removing Al³⁺, against a uniform background charge. A real vacancy may take a lower charge than that.", "Energies are counted from the vacancy's lowest form, and the potential's values, with the same correction for the cell's size, are in brackets. Those come from structures that the potential relaxed and DFT didn't. The hop calculated in r²SCAN+rVV10 is one of 8.64 Å along ⟨110⟩, with its saddle at 3.71 eV (3.66).", "The potential's own energies, on structures that it relaxed and DFT didn't, give 3.66 eV. Taken as they stand, DFT's give a path in all three directions at 3.71 eV, which includes +0.06 eV for the cell's size, from structures that the potential relaxed and DFT didn't. That figure fails a check, so it may be far off, and doesn't count as a value.", "In the supercell the potential has 3.61 eV for the saddle that limits its own easiest path, and on the same structures, with no atom moved, a second potential, PET-OMat, has 2.81 eV."]}, "run_times": {"this_property": ["The learned potential PET-MAD, relaxations and nudged elastic bands for a vacancy's hops (63 atoms, at least 1 path, minima and saddles relaxed again with 255 atoms): 6.4 min on 16 vCPUs (Intel Xeon).", "The learned potential PET-MAD, finite-difference Hessian to precondition DFT's steps, 2 runs (63 atoms): 63 to 66 s each on 4 vCPUs (AMD EPYC).", "r²SCAN+rVV10 single point, 2 runs (63 atoms, 4 k-points, charged cell): 26 to 27 s each on 4 vCPUs (AMD EPYC).", "r²SCAN+rVV10 single point, 2 runs (63 atoms, 4 k-points, charged cell): 21 to 23 s each on 16 vCPUs (AMD EPYC).", "Together these used 2.1 vCPU-hours."]}}